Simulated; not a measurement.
{"formula": "V4O3F9", "space_group": "P1", "property": "effective masses", "method": {"name": "r²SCAN+U without spin–orbit coupling or phonons, as the bare bands' conductivity masses, averaged over each edge's carriers at 300 K", "program": "The DFT code and BoltzTraP2 26.3.1"}, "notes": ["A carrier's mass is the harmonic mean over directions.", "The distance to the next band is the least at one k-point, among the states within 0.1 eV of the edge.", "A density-of-states mass is that of one band with both spins which would hold as many carriers.", "The moments are held in their order, which a real crystal may have lost at 300 K. Another order, even of nearly the same energy, can halve or double a heavy mass.", "Values are capped at 50 mₑ. A heavier mass is only rough, and the interpolation's noise can make it far too light.", "These masses can depend strongly on the U, and with the same U two codes differed by a quarter in one of our tests. Real carriers in such a crystal may hop as small polarons, which are left out.", "Coordinates of k are in the reciprocal axes of the conventional cell.", "The remaining notes are on the crystal's structure and ground state.", "In our tests on five chlorides and bromides, the gap in r²SCAN with a U was up to 1.5 eV too narrow. We have tested no fluoride, whose gap may be several eV too narrow.", "r²SCAN+U can choose the wrong magnetic order, or give one to a crystal that really has none."], "caution": "Some of these results are doubtful; see the notes after them.", "structure": {"cell": {"a": 5.137, "b": 5.284, "c": 8.927, "alpha": 73.42, "beta": 89.51, "gamma": 61.31}, "sites": [["V", "1a", 0, 0, 0], ["V", "1a", 0.2362, 0.4783, 0.7511], ["V", "1a", 0.4998, 0.9803, 0.4892], ["V", "1a", 0.7612, 0.5252, 0.2491], ["O", "1a", 0.096, 0.2627, 0.834], ["O", "1a", 0.5383, 0.7654, 0.3791], ["O", "1a", 0.9044, 0.7379, 0.1642], ["F", "1a", 0.0297, 0.7693, 0.865], ["F", "1a", 0.0707, 0.253, 0.431], ["F", "1a", 0.4188, 0.7372, 0.0796], ["F", "1a", 0.4242, 0.7473, 0.6732], ["F", "1a", 0.4706, 0.2476, 0.6206], ["F", "1a", 0.5693, 0.2688, 0.3318], ["F", "1a", 0.583, 0.263, 0.919], ["F", "1a", 0.9269, 0.7613, 0.5723], ["F", "1a", 0.9717, 0.2263, 0.1383]], "relaxed_in": "r²SCAN+U (U = 1 eV on V)", "starting_structure": "a calculated one from the Alexandria database"}, "values": {"electron_mass_mₑ": 16, "electron_masses_by_direction_mₑ": {"at 16° from [1−1−1]": 10, "at 26° from [11−1]": 14, "at 28° from [1−11]": 49}, "electron_density_of_states_mass_mₑ": 8.3, "effective_density_of_conduction_states_at_300_K_per_cm3": 6e+20, "conduction_bottom_at": "near k = (0.13, 0.11, −0.2)", "distance_to_the_next_conduction_band_of_its_spin_eV": 0.03, "distance_to_the_conduction_bottom_of_the_other_spin_eV": 0.8, "hole_mass_mₑ": 4.2, "hole_masses_by_direction_mₑ": {"along b": 1.5, "at 19° from the normal to the bc plane": 24, "at 10° from the normal to the ab plane": "over 50"}, "hole_density_of_states_mass_mₑ": 7.2, "effective_density_of_valence_states_at_300_K_per_cm3": 4.8e+20, "valence_top_at": "zone-boundary point k = (0, 0.5, 0.5)", "distance_to_the_next_valence_band_of_its_spin_eV": 0.03, "distance_to_the_valence_top_of_the_other_spin_eV": 2.47}, "ground_state": {"method": "r²SCAN+U", "program": "dft", "energy_above_hull_meV_per_atom": 1, "magnetic_order": "ferromagnetic", "kind_of_order_is_decided_in_this_method": false}, "notes_on_the_results": {"notes": ["Holes, whose edge lies at the zone-boundary point k = (0, 0.5, 0.5): 1.52 mₑ along b, 24.0 at 19° from the normal to the bc plane and 130 at 10° from the normal to the ab plane, with a harmonic mean of 4.24. Their density-of-states mass, that of one band with both spins which would hold as many carriers as all their valleys do, is 7.17 mₑ. At the edge's own wavevector, the next band of its spin lies 0.39 eV lower. Among the states within 0.1 eV of the edge, that vertical distance falls to about 0.03 eV. The other spin's edge lies about 2.47 eV lower.", "HSE06 puts the conduction bottom at zone-boundary point k = (0, 0, 0.5), so the electrons' masses may differ from these.", "The gap of these bands, 1.37 eV, is well under HSE06's, 2.59, but HSE06 can overstate the gaps of such compounds, so either may be the nearer.", "The remaining notes are on the crystal's structure and ground state.", "The magnetic order is undecided, since the lowest states are too close to rank with confidence."], "on_the_method": {"known_error": "We have no test on magnets or on bands as narrow as its electrons' and holes', whose masses depend strongly on the functional and the U, and whose real carriers often hop as small polarons."}}, "run_times": {"this_property": ["r²SCAN+U single point with band energies, 6 runs (16 atoms, 192 k-points, spin-polarised): from 24 s (bands at 132 k-points) to 74 s (bands at 320 k-points) on 16 vCPUs, summing to 4.4 min.", "BoltzTraP2, band interpolation and Boltzmann transport (16 atoms, 8 bands, 666 irreducible k-points): 12 s on 4 vCPUs (Intel Xeon).", "Together these used 72 vCPU-minutes."]}}